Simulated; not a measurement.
{"formula": "CaCO3·6H2O", "space_group": "C2/c", "property": "effective masses", "method": {"name": "r²SCAN+rVV10 without spin–orbit coupling or phonons, as the bare bands' conductivity masses, averaged over each edge's carriers at 300 K", "program": "The DFT code and BoltzTraP2 26.3.1"}, "notes": ["A carrier's mass is the harmonic mean over directions.", "The distance to the next band is the least at one k-point, among the states within 0.1 eV of the edge.", "A density-of-states mass gives the effective density of states at 300 K, and can lie under the conductivity mass where a band isn't parabolic.", "Values are capped at 50 mₑ. A heavier mass is only rough, and the interpolation's noise can make it far too light.", "Coordinates of k are in the reciprocal axes of the conventional cell.", "The remaining notes are on the crystal's structure and ground state.", "In a crystal of molecules, the gap in r²SCAN+rVV10 was typically 35 to 45% narrower than by G₀W₀ in our tests."], "caution": "Some of these results are doubtful; see the notes after them.", "values": {"electron_mass_mₑ": 0.59, "electron_masses_by_direction_mₑ": {"at 10° from c": 0.52, "along b": 0.56, "at 10° from the normal to the bc plane": 0.71}, "electron_density_of_states_mass_mₑ": 0.58, "effective_density_of_conduction_states_at_300_K_per_cm3": 1.1e+19, "conduction_bottom_at": "Γ", "distance_to_the_next_conduction_band_eV": 0.95, "hole_mass_mₑ": "over 50", "hole_masses_by_direction_mₑ": {"at 9° from c": "over 50", "along b": "over 50", "at 9° from the normal to the bc plane": "over 50"}, "hole_density_of_states_mass_mₑ": 36, "effective_density_of_valence_states_at_300_K_per_cm3": 5.3e+21, "valence_top_at": "zone-boundary point k = (0, 1, 0)", "distance_to_the_next_valence_band_eV": 0.0}, "structure": {"cell": {"a": 8.599, "b": 8.222, "c": 10.83, "beta": 110.64}, "sites": [["Ca", "4e", 0, 0.1496, 0.25], ["H", "8f", 0.0779, 0.1902, 0.0012], ["H", "8f", 0.1257, 0.3974, 0.6497], ["H", "8f", 0.1289, 0.4941, 0.334], ["H", "8f", 0.1567, 0.3394, 0.0945], ["H", "8f", 0.1857, 0.4075, 0.5266], ["H", "8f", 0.2149, 0.1155, 0.6419], ["C", "4e", 0, 0.8064, 0.25], ["O", "4e", 0, 0.6503, 0.25], ["O", "8f", 0.0242, 0.1135, 0.6561], ["O", "8f", 0.1242, 0.2252, 0.0939], ["O", "8f", 0.1729, 0.3852, 0.3636], ["O", "8f", 0.2097, 0.4444, 0.618]], "relaxed_in": "r²SCAN+rVV10", "starting_structure": "a measured one from the Crystallography Open Database"}, "ground_state": {"method": "r²SCAN+rVV10", "program": "dft", "energy_above_hull_meV_per_atom": 0, "magnetic_order": "none"}, "notes_on_the_results": {"notes": ["The valence band comes within 0.02 eV of its top at Γ too.", "Holes, whose edge lies at the zone-boundary point k = (0, 1, 0): 160 mₑ at 9° from c, 220 along b and 610 at 9° from the normal to the bc plane, with a harmonic mean of 240. Their band comes within 0.02 eV of that edge at Γ, where the gap counts as direct. Their density-of-states mass, with all bands and valleys, is 35.7 mₑ. At the edge's own wavevector, the next band lies 0.03 eV lower. Among the states within 0.1 eV of the edge, that vertical distance falls to zero.", "The interpolation failed our checks on a uniform k-mesh of 144 points, so these masses are from one of 432, with any finer points near the band edges.", "The remaining notes are on the crystal's structure and ground state.", "Its volume ends 5% smaller than in the measured structure from which it began. The calculation leaves out thermal and zero-point expansion."], "on_the_method": {"known_error": "We have no test on crystals of molecules or on bands as narrow as its holes', whose masses depend strongly on the functional, and whose real carriers often hop as small polarons."}}, "run_times": {"this_property": ["r²SCAN+rVV10 single point with band energies, 11 runs (46 atoms, 30 k-points): from 8 s (bands at 1 k-point) to 46 s (bands at 320 k-points) on 16 vCPUs (AMD EPYC), summing to 3.9 min.", "BoltzTraP2, band interpolation and Boltzmann transport, 2 runs (46 atoms, 3 bands): 3 s (242 irreducible k-points) and 9 s (712 irreducible k-points) on 4 vCPUs (Intel Xeon).", "Together these used 62 vCPU-minutes."]}}